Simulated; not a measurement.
{"subject": "Segregation of Zn to the coincidence interface of Mo(110) with Ru(0001)", "series": ["Guests at the coincidence interface of Mo(110) with Ru(0001), in which the guest changes", "Zn at the interfaces of Mo (bcc), in which the other material or the faces that meet changes"], "method": "Plane-wave PAW r²SCAN, at a cutoff of 450 eV, with no spin–orbit coupling, zero-point energy or entropy. The periodic cell has 154 sites and one guest for every 1.05 nm² of the interface, 9.5 Å from its images. Its size is fixed, and its second interface, whose atoms are held, is 13.3 Å away across the Mo. The learned potential PET-MAD proposed forms at the interface from 33 starts. r²SCAN relaxed 6 of those forms, mostly the likeliest to be lowest. The perfect crystal, in a cell of 128 sites, was searched likewise. The starts had the guest both on sites and in holes, and an atom that it replaces goes to the perfect crystal. A guest beside a vacancy wasn't tried, and a large one may lie lower there. Nor was it tried on the sites of the Ru or inside that, where it may lie lower. Relaxations ran to 0.015 eV/Å, looser than the program's default, on 4 k-points with a Gaussian smearing of 0.25 eV. Each energy is a single point on 24 k-points, at a smearing of 0.15 eV, with a search for lower electronic states, extrapolated to no smearing. In those the program solves a few k-points and interpolates to the rest, which isn't its default, and the search's trials take a coarser mesh. The other cells' meshes are about as dense. The other methods are such single points on r²SCAN's lowest structures, scaled to their own volume of Mo: PBEsol (360 eV, lengths × 0.9932) and RPBE (360 eV, lengths × 1.008). Neighbours are an element's atoms up to 1.25 times as far as its nearest. A segregation energy is a form's energy less that of the guest's lowest form in the perfect crystal, so a negative one means that the interface binds it. Whether the guest would dissolve or precipitate isn't tested.", "known_errors": "In our tests on 6 cases at interfaces, twice the area moved the lowest segregation energy by 0.04 eV on average (8% of the mean size, and at most 0.11 eV), and the change in the work of separation by 0.07 eV on average (8% of the mean size, and at most 0.18 eV). Harder searches on other potentials found a form over 0.05 eV lower, in the bulk or at the interface, in none of 20 random cases, and on the faces in 4 of 20. None of those tests had a compound wire or SiO2. ", "lab_check": "Too few measurements could be compared to pass or fail our segregation energies at interfaces. Against the only one, a loosely measured enthalpy at Al's interface with Al₂O₃, r²SCAN bound the guest too weakly, by 57% of the measured size.", "clean_interface": {"method": "r²SCAN", "surface_cells_of_wire_and_partner": [15, 16], "angle_between_their_shortest_lattice_vectors_deg": 24.7, "wire_strain_percent": 0, "partner_principal_strains_percent": [3.0, 0.9], "wire_thickness_A": 13.3, "partner_thickness_A": 8.6, "wire_atoms_in_a_full_layer": 15, "wire_atoms_added_at_the_interface": 0, "wires_outer_layers": [{"atoms": 15, "spacing_from_the_partners_first_layer_A": 2.27}], "pairs_across_the_interface": {"Mo-Ru": {"shortest_A": 2.43, "within_3.6_A": {"pairs_per_nm2": 51.3, "mean_A": 2.94}}}, "work_of_separation_J_m2": 4.95, "work_of_parting_one_layer_within_the_wire_J_m2": 5.99, "found_by": "learned potentials' searches over translations and the number of the wire's atoms, with the lowest forms relaxed in r²SCAN. The orientation and termination were chosen, and the interface was kept sharp."}, "in_the_perfect_crystal": [{"form": "in place of Mo", "r²SCAN": {"site_without_the_guest": {"neighbours": "14 Mo at a mean 2.91 Å", "Voronoi_volume_A3": 15.6}, "guest_to_neighbours_A": {"Mo": [2.76, 2.76, 2.76, 2.76, 2.76, 2.76, 2.76, 2.76, 3.11, 3.11, 3.11, 3.11, 3.11, 3.11]}, "guest_Voronoi_volume_A3": 15.9, "largest_move_of_the_host_A": 0.04, "guest_Bader_charge_e": -0.15}}], "at_the_interface": [{"form": "in place of Mo, 1.1 Å from the plane", "such_places_per_nm2": 1.9, "r²SCAN": {"site_without_the_guest": {"neighbours": "1 Ru at a mean 2.43 Å and 10 Mo at a mean 2.90 Å", "Voronoi_volume_A3": 15.9}, "guest_to_neighbours_A": {"Ru": [2.51], "Mo": [2.63, 2.65, 2.74, 2.75, 2.78, 2.8, 2.97, 3.0, 3.05, 3.12]}, "guest_Voronoi_volume_A3": 15.9, "largest_move_of_the_host_A": 0.12, "guest_Bader_charge_e": -0.14, "segregation_energy_eV": -0.49}}, {"form": "in place of Mo, 1.1 Å from the plane (the roomiest site)", "such_places_per_nm2": 0.95, "r²SCAN": {"site_without_the_guest": {"neighbours": "1 Ru at a mean 2.43 Å and 10 Mo at a mean 2.90 Å", "Voronoi_volume_A3": 15.9}, "guest_to_neighbours_A": {"Ru": [2.5], "Mo": [2.62, 2.66, 2.75, 2.75, 2.79, 2.79, 2.99, 2.99, 3.03, 3.17]}, "guest_Voronoi_volume_A3": 15.9, "largest_move_of_the_host_A": 0.12, "guest_Bader_charge_e": -0.13, "segregation_energy_eV": -0.39}}, {"form": "in place of Mo, 1.2 Å from the plane", "such_places_per_nm2": 0.95, "r²SCAN": {"site_without_the_guest": {"neighbours": "3 Ru at a mean 2.78 Å and 10 Mo at a mean 2.89 Å", "Voronoi_volume_A3": 15.6}, "guest_to_neighbours_A": {"Ru": [2.57, 2.88, 2.88], "Mo": [2.69, 2.78, 2.78, 2.78, 2.82, 2.82, 2.91, 3.09, 3.09, 3.22]}, "guest_Voronoi_volume_A3": 15.8, "largest_move_of_the_host_A": 0.06, "guest_Bader_charge_e": -0.03, "segregation_energy_eV": -0.31}}, {"form": "in place of Mo, 1.1 Å from the plane", "such_places_per_nm2": 1.9, "r²SCAN": {"site_without_the_guest": {"neighbours": "3 Ru at a mean 2.82 Å and 10 Mo at a mean 2.91 Å", "Voronoi_volume_A3": 15.8}, "guest_to_neighbours_A": {"Ru": [2.61, 2.71, 3.19], "Mo": [2.7, 2.73, 2.76, 2.76, 2.84, 2.85, 3.02, 3.09, 3.1, 3.16]}, "guest_Voronoi_volume_A3": 15.9, "largest_move_of_the_host_A": 0.06, "guest_Bader_charge_e": -0.02, "segregation_energy_eV": -0.26}}, {"form": "in place of Mo, 1.1 Å from the plane", "such_places_per_nm2": 1.9, "r²SCAN": {"site_without_the_guest": {"neighbours": "2 Ru at a mean 2.72 Å and 10 Mo at a mean 2.90 Å", "Voronoi_volume_A3": 15.7}, "guest_to_neighbours_A": {"Ru": [2.53, 3.01], "Mo": [2.66, 2.7, 2.73, 2.77, 2.77, 2.8, 3.0, 3.04, 3.12, 3.21]}, "guest_Voronoi_volume_A3": 15.8, "largest_move_of_the_host_A": 0.07, "guest_Bader_charge_e": -0.08, "segregation_energy_eV": -0.21}}, {"form": "in place of Mo, 1.1 Å from the plane (the tightest site)", "such_places_per_nm2": 1.9, "r²SCAN": {"site_without_the_guest": {"neighbours": "3 Ru at a mean 2.77 Å and 10 Mo at a mean 2.89 Å", "Voronoi_volume_A3": 15.3}, "guest_to_neighbours_A": {"Ru": [2.61, 2.78, 2.86], "Mo": [2.69, 2.7, 2.72, 2.73, 2.77, 2.77, 3.04, 3.14, 3.17, 3.21]}, "guest_Voronoi_volume_A3": 15.5, "largest_move_of_the_host_A": 0.08, "guest_Bader_charge_e": -0.06, "segregation_energy_eV": -0.19}}], "lowest_form": {"segregation_energy_eV": {"r²SCAN": -0.49, "PBEsol": -0.46, "RPBE": -0.45}, "agreement": "The methods agree on the sign. In r²SCAN, PBEsol and RPBE the interface binds the guest. They span 0.04 eV, or 8% of the largest."}, "cohesion": {"method": "The cell is parted between its two materials by 13 Å of vacuum, with a dipole correction, and relaxed. The change in the work of separation is the guest's energy on the faces less that in its lowest form at the interface (Rice and Wang's measure), so a positive one strengthens it and a negative one embrittles it. This is ideal brittle parting, with no plasticity, and it matters only as far as the guest gathers there. r²SCAN relaxed 3 of the potential's forms on the faces. The two materials stay joined at the cell's second interface.", "lab_check": "This sort missed its lab check, of the sign of a guest's effect on adhesion. With the guest in the lowest form that counted on either face, r²SCAN (in some cases r²SCAN+rVV10) had the right sign in 12 of 13 cases where it lowers a measured adhesion, and in 6 of 11 where it raises one (3 of 11 before we found values on oxides' faces unsound, and stopped counting them). With the guest kept on the wire's face those were 9 of 13 and 9 of 11. Most of the measurements are loose, and a bare face can be far more reactive than a real one.", "with_the_guest_on_the_face_of_the_wire": {"form": "in place of Mo, 0.2 Å beyond the outermost plane of the face of Mo", "r²SCAN": {"site_without_the_guest": {"neighbours": "10 Mo at a mean 2.87 Å"}, "guest_to_neighbours_A": {"Mo": [2.8, 2.8, 2.8, 2.8, 2.81, 2.81, 3.12, 3.12, 3.15, 3.15]}, "largest_move_of_the_host_A": 0.07, "guest_Bader_charge_e": -0.21, "change_in_work_function_eV": -0.02, "segregation_energy_eV": -1.03}, "change_in_work_of_separation_eV_per_guest": {"r²SCAN": -0.55, "PBEsol": -0.55, "RPBE": -0.59}, "at_this_coverage": {"r²SCAN": {"J_m2": -0.08, "percent_of_the_clean_work": -1.7}}, "agreement": "The methods agree on the sign. In r²SCAN, PBEsol and RPBE it lowers the work of separation of the interface. They span 0.04 eV, or 7% of the largest."}, "with_the_guest_on_the_face_of_the_other_material": {"form": "added, 1.9 Å beyond the outermost plane of the face of Ru", "r²SCAN": {"guest_to_neighbours_A": {"Ru": [2.54, 2.54, 2.56]}, "largest_move_of_the_host_A": 0.08, "guest_Bader_charge_e": 0.19, "change_in_work_function_eV": -0.27, "segregation_energy_eV": -0.85}, "change_in_work_of_separation_eV_per_guest": {"r²SCAN": -0.37, "PBEsol": -0.4, "RPBE": -0.52}, "at_this_coverage": {"r²SCAN": {"J_m2": -0.06, "percent_of_the_clean_work": -1.1}}, "agreement": "The methods agree on the sign. In r²SCAN, PBEsol and RPBE it lowers the work of this parting, which isn't the easiest. They span 0.15 eV, or 29% of the largest."}}, "structure": {"about": "The lowest form at the interface, relaxed in r²SCAN, in Å, from the guest outwards. The interface is normal to z.", "cell": [[-5.457, -7.718, 0.0], [11.824, -2.573, 0.0], [-0.055, -0.078, 21.991]], "atoms": "Zn 0.00 0.00 0.00; Ru 0.39 0.14 2.48; Mo -0.90 -1.30 -2.10; Mo 0.93 1.32 -2.10; Mo -2.74 0.02 0.18; Mo 1.00 -2.56 0.19; Mo -0.90 2.62 0.21; Mo 2.79 -0.02 0.19; Mo -1.77 1.27 -2.02; Mo 1.81 -1.25 -2.03; Mo -1.74 -2.50 0.18; Mo 1.82 2.53 0.16; Ru -2.18 -1.01 2.47; Ru -1.95 1.66 2.38; Ru 0.04 -2.66 2.47; Ru 2.53 -1.47 2.43; Ru 0.58 2.86 2.46; Ru 2.84 1.31 2.42; Mo 0.00 0.01 -4.29; Mo 0.01 -3.84 -2.05; Mo -3.62 -1.28 -2.04; Mo 0.01 3.87 -2.05; Mo 3.66 1.30 -2.05; Mo -3.60 2.54 0.18; Mo 3.65 -2.56 0.20; Ru -1.22 0.28 4.55; Ru 1.00 -1.33 4.54; Ru 1.28 1.44 4.53; Ru -4.38 0.64 2.43; Ru -2.46 -3.76 2.33; Mo 0.92 -2.56 -4.28; Mo -2.73 0.02 -4.28; Mo 2.73 0.01 -4.28; Mo -0.92 2.59 -4.28; Mo -2.71 -3.84 -2.06; Mo -4.54 1.30 -2.04; Mo -2.71 3.87 -2.04; Mo 2.75 -3.84 -2.05; Mo 4.57 -1.27 -2.04; Mo 4.50 2.60 0.17; Mo -4.48 -2.67 0.17; Mo -1.82 -2.56 -4.29; Ru -1.73 4.36 2.50; Mo 1.82 2.59 -4.29; Ru 2.42 -4.16 2.38; Ru -1.50 -2.48 4.60; Mo -5.46 -0.02 0.20; Mo 5.54 0.10 0.18; Ru -1.02 2.98 4.60; Ru 5.00 -0.49 2.47; Ru -4.73 -2.00 2.50; Ru 3.48 -0.20 4.56; Ru -3.72 -0.81 4.57; Ru -4.27 3.41 2.46; Ru -3.50 1.94 4.57; Ru 0.82 -4.05 4.55; Mo 3.64 -2.55 -4.26; Mo -3.63 2.58 -4.26; Ru 3.32 -2.90 4.58; Ru 5.44 2.32 2.46; Ru 3.79 2.55 4.55; Ru 0.38 0.15 6.65; Mo -0.92 -1.27 -6.50; Mo 0.89 1.30 -6.51; Mo -4.55 -2.56 -4.27; Mo 4.55 2.59 -4.28; Mo -6.35 -1.27 -2.04; Mo 6.38 1.31 -2.07; Mo 1.81 -1.27 -6.50; Mo -1.84 1.30 -6.51; Mo -5.45 0.01 -4.27; Mo 5.46 0.02 -4.27; Ru -3.98 -3.54 4.56; Ru -2.11 -1.02 6.65; Ru -1.92 1.69 6.63; Ru 0.11 -2.64 6.65; Ru 0.58 2.87 6.65; Ru 2.59 -1.49 6.64; Ru -3.30 4.65 4.55; Ru 2.90 1.26 6.61; Ru -6.91 -0.58 2.45; Mo -0.01 -3.84 -6.50; Mo 3.63 1.30 -6.50; Mo -0.01 3.87 -6.50; Mo -3.65 -1.27 -6.51; Ru -6.00 0.73 4.57; Ru 6.00 0.88 4.55; Mo -7.24 -2.49 0.20; Mo 7.26 2.55 0.15; Ru -4.42 0.66 6.62; Ru -2.40 -3.76 6.63; Ru -6.26 -2.00 4.58; Mo 2.72 -3.84 -6.50; Mo 4.54 -1.27 -6.50; Mo -4.56 1.30 -6.50; Mo 2.71 3.87 -6.51; Mo -2.74 3.87 -6.50; Ru -1.71 4.43 6.67; Ru 2.43 -4.18 6.61; Ru 5.09 -0.42 6.62; Ru -4.62 -2.10 6.66; Ru -4.21 3.35 6.65; Mo -0.03 0.01 -8.72; Mo -7.27 -2.55 -4.27; Mo 7.28 2.59 -4.27; Ru -1.15 0.24 8.76; Ru 5.38 2.36 6.64; Ru 0.92 -1.30 8.74; Ru 1.40 1.49 8.71; Mo 0.89 -2.55 -8.72; Mo 2.71 0.03 -8.73; Mo -0.94 2.58 -8.73; Mo -2.76 0.01 -8.73; Mo 6.36 1.31 -6.50; Mo -6.38 -1.27 -6.50; Mo -1.85 -2.56 -8.73; Mo 1.79 2.58 -8.73; Ru -1.48 -2.49 8.84; Ru -1.02 2.97 8.84; Ru 3.54 -0.23 8.75; Ru -3.68 -0.71 8.71; Ru -6.92 -0.56 6.65; Ru -3.50 1.98 8.80; Ru 0.88 -4.06 8.74; Mo 3.62 -2.55 -8.72; Mo -3.66 2.59 -8.74; Ru 3.38 -2.86 8.87; Ru 3.87 2.55 8.80; Mo 4.52 2.59 -8.74; Mo -4.58 -2.56 -8.72; Ru -4.01 -3.53 8.76; Mo 5.44 0.03 -8.73; Mo -5.48 0.02 -8.73; Ru -3.29 4.67 8.74; Ru 5.99 0.83 8.70; Ru -6.01 0.74 8.75; Ru -6.15 -2.09 8.74; Mo -0.93 -1.24 -10.94; Mo 0.79 1.25 -10.97; Mo 1.87 -1.26 -10.95; Mo -1.87 1.33 -10.97; Mo -0.06 -3.83 -10.95; Mo -0.02 3.91 -10.94; Mo 3.58 1.30 -10.98; Mo 7.26 2.60 -8.71; Mo -3.70 -1.36 -10.97; Mo -7.30 -2.55 -8.72; Mo 4.53 -1.23 -10.95; Mo 2.67 -3.87 -10.95; Mo -2.75 3.86 -10.95; Mo 2.71 3.87 -10.97; Mo -4.58 1.28 -10.98; Mo 6.39 1.40 -10.95; Mo -6.43 -1.18 -10.95"}, "run_times": ["relaxations with the learned potential PET-MAD, which propose the guest's sites, 3 runs (128 to 154 atoms): 49 to 165 s each on 16 vCPUs (AMD EPYC, Intel Xeon).", "r²SCAN relaxation, 12 runs (128 to 154 atoms): 177 to 1,288 s each on 8 vCPUs (AMD EPYC, Intel Xeon).", "r²SCAN single point, with a search for lower electronic states, in the DFT code, 8 runs (128 to 154 atoms): 340 to 2,865 s each on 16 vCPUs (AMD EPYC, AMD EPYC 9755, Intel Xeon).", "r²SCAN single point, with a search for lower electronic states, in the DFT code, 2 runs (128 to 154 atoms): 38 to 91 s each on one H200.", "PBEsol stresses of the perfect crystal, for its lattice, in the DFT code (1 atoms): 5 s on 16 vCPUs (AMD EPYC).", "PBEsol single point, with a search for lower electronic states, in the DFT code, 2 runs (128 to 154 atoms): 225 to 605 s each on 16 vCPUs (AMD EPYC, Intel Xeon).", "PBEsol single point, with a search for lower electronic states, in the DFT code (128 atoms): 25 s on one H200.", "RPBE stresses of the perfect crystal, for its lattice, in the DFT code (1 atoms): 4 s on 16 vCPUs (AMD EPYC).", "RPBE single point, with a search for lower electronic states, in the DFT code, 2 runs (128 to 154 atoms): 281 to 1,498 s each on 16 vCPUs (Intel Xeon).", "RPBE single point, with a search for lower electronic states, in the DFT code (128 atoms): 15 s on one H200.", "PBEsol single point, with a search for lower electronic states, in the DFT code, 4 runs (154 to 155 atoms): 26 to 44 s each on one H100.", "RPBE single point, with a search for lower electronic states, in the DFT code, 4 runs (154 to 155 atoms): 30 to 50 s each on one H100.", "r²SCAN relaxation (154 atoms): 15 s on one H200.", "r²SCAN relaxation, 4 runs (154 to 155 atoms): 18 to 31 s each on one H100.", "r²SCAN single point, with a search for lower electronic states, in the DFT code, 2 runs (154 to 155 atoms): 105 to 114 s each on one H100."]}